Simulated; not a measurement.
{"formula": "BaLaCuTeSeS", "space_group": "Pnma", "property": "relaxed structure and formation energy", "method": {"name": "r²SCAN+rVV10", "program": "dft"}, "notes": ["DFT took every step of the relaxation. No distortion of lower symmetry was looked for, except any that an order of spins or orbitals brings, so the crystal may be unstable against one.", "The values with spin–orbit coupling rest on a further run, with no atom moved. All the others leave it out.", "The hull is built from a list of measured and predicted phases of these elements, in the same method. Most of those were relaxed by a learned potential and then loosely by DFT, which in a few left the potential's cell as it was.", "In our tests the cohesive energies of 22 transition metals missed by 0.4 eV per atom on average, and a compound carries its elements' errors in proportion.", "Our list of phases has no other structure of this formula, so none was compared.", "r²SCAN+rVV10 puts Cu's and Ag's filled d levels too high, so such a compound's gap is typically 0.6 to 1.1 eV too narrow, and can close."], "caution": "Some of these results are doubtful; see the notes after them.", "values": {"formation_energy_eV_per_atom": -1.75, "energy_above_hull_meV_per_atom": 70, "cohesive_energy_eV_per_atom": 4.89, "band_gap_eV": 1.03, "gap_is_direct": true, "least_direct_gap_eV": 1.03, "density_g_per_cm3": 5.95, "volume_Å3_per_atom": 26.91, "magnetic_order": "none", "formation_energy_with_spin_orbit_eV_per_atom": -1.747, "band_gap_with_spin_orbit_eV": 0.99, "least_direct_gap_with_spin_orbit_eV": 0.99, "dimensions_of_bonding": 3, "is_polar": false, "nearest_neighbours_Å": {"Cu–S": 2.44, "Cu–Se": 2.49, "Cu–Te": 2.59, "La–Se": 3.01, "Ba–S": 3.24}, "neighbours": {"Ba": "2 S at 3.24 Å, 2 Se at 3.29 Å, 3 Te (1 at 3.37 and 2 at 3.43 Å) and 1 Cu at 3.40 Å [1 more S at 3.94 Å]", "La": "3 Se (2 at 3.01 and 1 at 3.29 Å), 2 S at 3.04 and 3.14 Å and 2 Te at 3.17 Å", "Cu": "2 S at 2.44 Å, 1 Se at 2.49 Å and 1 Te at 2.59 Å [CuS₂SeTe, with angles of 103, 105, 110 and 130°]", "Te": "1 Cu at 2.59 Å, 2 La at 3.17 Å and 3 Ba (1 at 3.37 and 2 at 3.43 Å)", "Se": "1 Cu at 2.49 Å, 3 La (2 at 3.01 and 1 at 3.29 Å) and 2 Ba at 3.29 Å", "S": "2 Cu at 2.44 Å (130° apart), 2 La at 3.04 and 3.14 Å and 2 Ba at 3.24 Å"}, "shortest_distances_of_other_pairs_Å": {"La–Cu": 3.77}, "lowest_mixture_of_other_formulas": [{"formula": "BaLaCuSe3", "space_group": "Pnma", "share_of_atoms": 0.333, "formation_energy_eV_per_atom": -1.876, "structure_is_from": "the Materials Project"}, {"formula": "LaCuTeS", "space_group": "P2_1/c", "share_of_atoms": 0.333, "formation_energy_eV_per_atom": -1.516, "structure_is_from": "the Materials Project"}, {"formula": "BaTe", "space_group": "Fm-3m", "share_of_atoms": 0.167, "formation_energy_eV_per_atom": -2.114, "structure_is_from": "the Materials Project"}, {"formula": "BaLaCuS3", "space_group": "Pnma", "share_of_atoms": 0.167, "formation_energy_eV_per_atom": -2.018, "structure_is_from": "the Materials Project"}], "energy_above_that_mixture_meV_per_atom": 70, "lower_form_from_a_second_start": {"space_group": "Pnma", "cell": {"a": 10.89, "b": 4.302, "c": 14.249}, "sites": [["Ba", "4c", 0.2654, 0.25, 0.0229], ["La", "4c", -0.0015, 0.25, 0.7462], ["Cu", "4c", 0.2481, 0.25, 0.2802], ["Te", "4c", 0.4294, 0.25, 0.3996], ["Se", "4c", 0.07, 0.25, 0.3899], ["S", "4c", 0.25, 0.25, 0.6898]]}}, "structure": {"cell": {"a": 11.739, "b": 4.419, "c": 12.451}, "sites": [["Ba", "4c", 0.208, 0.25, 0.0163], ["La", "4c", 0.0135, 0.25, 0.6866], ["Cu", "4c", 0.2452, 0.25, 0.2874], ["Te", "4c", 0.4494, 0.25, 0.3663], ["Se", "4c", 0.1028, 0.25, 0.4359], ["S", "4c", 0.2715, 0.25, 0.706]], "relaxed_in": "r²SCAN+rVV10", "before_relaxation": {"source": "a calculated one from the Open Quantum Materials Database", "space_group": "Pnma", "cell": {"a": 11.75, "b": 4.453, "c": 12.645}, "sites": [["Ba", "4c", 0.208, 0.25, 0.0151], ["La", "4c", 0.0129, 0.25, 0.6875], ["Cu", "4c", 0.2438, 0.25, 0.2871], ["Te", "4c", 0.4504, 0.25, 0.3655], ["Se", "4c", 0.1005, 0.25, 0.4346], ["S", "4c", 0.2705, 0.25, 0.7048]]}}, "notes_on_the_results": {"notes": ["Through its 3 Te, 2 Se and 2 S, Ba shares faces with 2 Ba, edges with 2 Ba, 6 La and 3 Cu, and corners with 4 La and 3 Cu. Through its 2 Te, 3 Se and 2 S, La shares edges with 6 Ba, 4 La and 4 Cu, and corners with 4 Ba, 2 La and 1 Cu. Through its 1 Te, 1 Se and 2 S, Cu shares edges with 3 Ba and 4 La, and corners with 3 Ba, 1 La and 2 Cu (Cu–S–Cu 130°).", "Started from a learned potential's guess instead, DFT relaxes the crystal into another form, with space group Pnma and 27.81 Å³ per atom, which is 42 meV per atom lower, and which the energy above the hull doesn't count.", "Neighbours in that form: Ba has 2 S at 3.21 Å, 3 Se (2 at 3.38 and 1 at 3.54 Å), 3 Te (2 at 3.50 and 1 at 3.82 Å) and 1 Cu at 3.67 Å. La has 2 S at 2.85 and 2.86 Å, 2 Se at 2.99 Å, 2 Te at 3.17 Å and 4 Cu (2 at 3.46 and 2 at 3.53 Å) [LaS₂Se₂Te₂ octahedron, angles 86 to 93°]. Cu has 1 Se at 2.49 Å, 2 S at 2.51 Å, 1 Te at 2.61 Å and 4 La (2 at 3.46 and 2 at 3.53 Å) [CuSeS₂Te tetrahedron, angles 100 to 118°]. Te has 1 Cu at 2.61 Å, 2 La at 3.17 Å and 3 Ba (2 at 3.50 and 1 at 3.82 Å). Se has 1 Cu at 2.49 Å, 2 La at 2.99 Å and 3 Ba (2 at 3.38 and 1 at 3.54 Å). S has 2 Cu at 2.51 Å (118° apart), 2 La at 2.85 and 2.86 Å and 2 Ba at 3.21 Å.", "The other values and the later notes are of the crystal, and not of that form.", "The formation energy is relative to bcc Ba, double hcp La, fcc Cu, trigonal Te, trigonal Se and orthorhombic S₈.", "No moments survive from a start with parallel spins.", "The band gap is direct, at Γ."], "on_the_method": {"known_error": "On compounds with a large volume per atom in our tests, it missed measured formation enthalpies by 0.06 eV per atom and volumes by 1.7% on average. Its competing phases and elements may have used any of our builds. Put on one zero, their energies agreed within 0.13 meV per atom in nine of ten, but about one magnetic run in fifty ended in another state."}}, "run_times": {"relaxation_and_ground_state": ["The learned potential PET-MAD, first guess at the structure, which DFT may not use (24 atoms): 22 s on 4 vCPUs (AMD EPYC).", "r²SCAN+rVV10 single point, 4 runs (24 atoms): from 9 s (16 k-points, spin-polarised) to 17 s (72 k-points) on 16 vCPUs (AMD EPYC), summing to 51 s.", "r²SCAN+rVV10 single point (24 atoms, 12 k-points): 16 s on 4 vCPUs (AMD EPYC).", "r²SCAN+rVV10 relaxation, 3 runs (24 atoms): from 14 s (16 k-points, 6 steps) to 20 s (12 k-points, 5 steps) on 16 vCPUs, summing to 53 s.", "r²SCAN+rVV10 single point with band energies (24 atoms, 20 k-points, bands at 54 k-points): 44 s on 16 vCPUs (Intel Xeon).", "r²SCAN+rVV10 single point with band energies (24 atoms, 20 k-points, bands at 4 k-points): 52 s on 4 vCPUs (Intel Xeon).", "r²SCAN+rVV10+SOC single point with band energies (24 atoms, 12 k-points, bands at 11 k-points): 26 s on 16 vCPUs (AMD EPYC).", "Together these used 52 vCPU-minutes."]}}